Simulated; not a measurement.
{"formula": "GeP2Se6", "space_group": "R3", "property": "phonon spectrum", "method": {"name": "harmonic phonons by finite displacements in r²SCAN+rVV10", "program": "The DFT code for the forces and phonopy 4.13 for the interpolation, with our own scripts for the force constants and sums", "known_error": "In our tests of r²SCAN on insulators without moments, the highest optical frequency at Γ, without any longitudinal shift, was typically 1.3% from the measured one (91 crystals) and the entropy at 298 K 1.2% (62), with nine in ten within about 6 and 4%, but one soft polar mode was 30% too low."}, "notes": ["The force constants are from frozen waves at 4 distinct wavevectors, on a superlattice that is at least 12 Å across.", "The LO–TO splitting is from Born charges and ε∞ found by perturbation theory with r²SCAN.", "The sums over the modes are given whether or not the crystal survives to each temperature, and leave out anharmonicity and thermal expansion.", "An instability between the calculated wavevectors could be missed, as could a weak one to a uniform strain.", "The Debye temperature is that of a Debye spectrum with the same mean frequency, and can lie far from the usual one, which rests on the sound waves.", "Wavevectors q are in the reciprocal axes of the conventional cell."], "caution": "Some of these results are doubtful; see the notes after them.", "structure": {"cell": {"a": 6.245, "c": 19.825}, "sites": [["Ge", "3a", 0, 0, 0], ["P", "3a", 0, 0, 0.2759], ["P", "3a", 0, 0, 0.3878], ["Se", "9b", 0.0048, 0.3181, 0.084], ["Se", "9b", 0.005, 0.6907, 0.9147]], "relaxed_in": "r²SCAN+rVV10", "starting_structure": "a calculated one from the Alexandria database"}, "values": {"has_imaginary_modes": false, "highest_frequency_cm-1": 471, "optical_frequencies_at_gamma_cm-1": [60, 60, 76, 87, 87, 89, 123, 123, 127, 136, 136, 154, 164, 164, 174, 174, 215, 216, 316, 424, 424, 436, 436, 471], "frequencies_at_zone_boundary_cm-1": {"q = (0, 0, 3/2)": [22, 22, 45, 55, 55, 72, 85, 85, 89, 124, 126, 126, 135, 135, 154, 164, 164, 172, 172, 216, 221, 318, 424, 424, 436, 436, 471], "q = (0, 1/2, 1)": [41, 52, 63, 71, 77, 81, 89, 91, 103, 105, 108, 128, 134, 147, 158, 158, 161, 182, 186, 199, 213, 302, 434, 439, 441, 445, 470], "q = (1/2, 0, 1/2)": [42, 48, 63, 70, 75, 81, 85, 92, 104, 105, 113, 126, 135, 145, 157, 159, 162, 184, 188, 199, 213, 303, 434, 437, 441, 449, 469]}, "dispersion_cm-1": {"(ζ, 0, 0)": {"ζ = 0": [0, 0, 0, 60, 60, 76, 87, 89, 93, 123, 125, 127, 136, 140, 154, 164, 164, 174, 193, 215, 216, 316, 424, 431, 436, 442, 471], "ζ = 3/4*": [35, 40, 60, 64, 70, 73, 82, 85, 97, 112, 123, 130, 135, 139, 156, 160, 164, 178, 182, 212, 215, 308, 430, 432, 438, 443, 470], "ζ = 3/2": [41, 52, 63, 71, 77, 81, 89, 91, 103, 105, 108, 128, 134, 147, 158, 158, 161, 182, 186, 199, 213, 302, 434, 439, 441, 445, 470]}, "(ζ, ζ, 0)": {"ζ = 0": [0, 0, 0, 60, 60, 76, 87, 89, 93, 123, 125, 127, 136, 140, 154, 164, 164, 174, 193, 215, 216, 316, 424, 431, 436, 442, 471], "ζ = 1/3*": [52, 56, 64, 66, 74, 77, 83, 93, 102, 108, 112, 122, 139, 145, 159, 160, 165, 181, 189, 194, 213, 303, 437, 439, 443, 445, 469], "ζ = 1/2": [41, 52, 63, 71, 77, 81, 89, 91, 103, 105, 108, 128, 134, 147, 158, 158, 161, 182, 186, 199, 213, 302, 434, 439, 441, 445, 470]}, "(0, 0, ζ)": {"ζ = 0": [0, 0, 0, 60, 60, 77, 87, 87, 89, 123, 123, 128, 136, 136, 154, 164, 164, 174, 174, 215, 222, 319, 424, 424, 436, 436, 471], "ζ = 3/4*": [14, 16, 31, 56, 59, 74, 84, 88, 89, 123, 126, 126, 134, 137, 154, 163, 165, 173, 174, 216, 222, 319, 423, 425, 435, 437, 471], "ζ = 3/2": [22, 22, 45, 55, 55, 72, 85, 85, 89, 124, 126, 126, 135, 135, 154, 164, 164, 172, 172, 216, 221, 318, 424, 424, 436, 436, 471]}}, "density_of_states": {"bin_width_cm-1": 25, "percent_of_modes": [1, 6, 13, 12, 10, 11, 11, 8, 6, 0, 0, 0, 4, 0, 0, 0, 0, 15, 4]}, "mean_frequency_cm-1": 187, "mean_frequency_by_element_cm-1": {"Ge": 148, "P": 366, "Se": 134}, "debye_temperature_of_the_mean_frequency_K": 359, "widest_gap_cm-1": 104, "branch_groups": [{"branches": 14, "range_cm-1": [0, 147], "kinetic_energy_percent": {"Se": 82, "Ge": 11}}, {"branches": 3, "range_cm-1": [154, 166], "kinetic_energy_percent": {"Se": 93}}, {"branches": 4, "range_cm-1": [172, 222], "kinetic_energy_percent": {"Se": 65, "Ge": 32}}, {"branches": 1, "range_cm-1": [302, 319], "kinetic_energy_percent": {"P": 55, "Se": 39}}, {"branches": 4, "range_cm-1": [423, 449], "kinetic_energy_percent": {"P": 82, "Se": 17}}, {"branches": 1, "range_cm-1": [469, 471], "kinetic_energy_percent": {"P": 96}}], "zero_point_energy_meV_per_atom": 34.8, "vibrational_free_energy_meV_per_atom": {"50 K": 34, "100 K": 29, "200 K": 8, "298 K": -24, "600 K": -162, "1000 K": -404}, "vibrational_entropy_J_per_K_mol_atoms": {"50 K": 5.2, "100 K": 13.6, "200 K": 26.3, "298 K": 35.0, "600 K": 51.6, "1000 K": 64.1}, "isochoric_heat_capacity_J_per_K_mol_atoms": {"50 K": 8.7, "100 K": 15.5, "200 K": 20.8, "298 K": 22.7, "600 K": 24.3, "1000 K": 24.7}, "isochoric_specific_heat_at_298_K_J_per_g_K": 0.336, "mean_on_site_force_constant_N_per_m": {"Ge": 113, "P": 277, "Se": 116}, "rms_displacement_along_one_axis_at_298_K_Å": null, "rms_displacement_along_one_axis_at_0_K_Å": null, "rms_displacement_by_axis_at_298_K_Å": null}, "ground_state": {"method": "r²SCAN+rVV10", "program": "dft", "energy_above_hull_meV_per_atom": 5, "magnetic_order": "none"}, "notes_on_the_results": {"notes": ["No mode is imaginary at the wavevectors that were calculated. Between them the interpolation dips to 5i cm⁻¹ in a few modes, which is probably its own error.", "The optical frequencies at Γ are without the shift of the longitudinal modes, which takes none above the highest.", "The zone's boundary is listed only where a wave doubles the cell. The softest mode there has 76% of its kinetic energy on Se, 14% on Ge and 10% on P, and moves the atoms mostly perpendicular to c.", "The displacements are unsettled and may be far off, and the sums at 50 to 200 K are less sure than the rest, since they rest on the longest waves, which the interpolation makes too soft.", "The dispersion's lines are in the reciprocal axes of the conventional cell, and run from Γ up to the wave that doubles the primitive cell. A point with * is interpolated, which is least sure for the lowest branches, and can make a real mode imaginary. At ζ = 0 the longitudinal modes have their shift for that direction. Here the interpolation may well make the lowest modes too soft.", "The remaining notes are on the crystal's structure and ground state.", "At its size, the gap in r²SCAN+rVV10 is typically 20 to 40% too narrow, by our tests, and can be under half the real one."]}, "run_times": {"this_property": ["r²SCAN+rVV10 single point, 82 runs: from 13 s (9 atoms, 288 k-points) to 57 s (18 atoms, 144 k-points) on 16 vCPUs, summing to 48 min.", "r²SCAN DFPT permittivity and Born charges with their ground state (9 atoms, 196 k-points, further k-points of its own for the field's response): 92 s on 16 vCPUs (AMD EPYC).", "phonopy, phonon spectrum and thermal properties from given force constants (9 atoms): 5 s on 4 vCPUs (AMD EPYC).", "phonopy, phonon density of states from given force constants (9 atoms): 3 s on 4 vCPUs (AMD EPYC).", "phonopy, phonon dispersion from given force constants (9 atoms): 2 s on 4 vCPUs (AMD EPYC).", "Together these used 13 vCPU-hours."]}}